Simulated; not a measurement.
{"formula": "TiCuGaAl", "space_group": "Pmmm", "property": "relaxed structure and formation energy", "method": {"name": "r²SCAN", "program": "dft", "known_error": "On alloys and other crystals with few anions or none in our tests, it missed measured formation enthalpies by 0.05 eV per atom and volumes by 1.5% on average. Its competing phases and elements may have used any of our builds. Put on one zero, their energies agreed within 0.13 meV per atom in nine of ten, but about one magnetic run in fifty ended in another state."}, "notes": ["A learned potential took the relaxation's first steps, and DFT finished it. No distortion of lower symmetry was looked for, except any that an order of spins or orbitals brings, so the crystal may be unstable against one.", "The hull is built from a list of measured and predicted phases of these elements, in the same method. Most of those were relaxed by a learned potential and then loosely by DFT, which in a few left the potential's cell as it was.", "In our tests the cohesive energies of 22 transition metals missed by 0.4 eV per atom on average, and a compound carries its elements' errors in proportion.", "The states at the Fermi level are averaged over about 0.1 eV.", "Our list of phases has no other structure of this formula, so none was compared."], "structure": {"cell": {"a": 3.766, "b": 3.849, "c": 3.948}, "sites": [["Ti", "1a", 0, 0, 0], ["Cu", "1g", 0, 0.5, 0.5], ["Ga", "1f", 0.5, 0.5, 0], ["Al", "1d", 0.5, 0, 0.5]], "relaxed_in": "r²SCAN", "before_relaxation": {"source": "a calculated one from the Alexandria database", "space_group": "Pmmm", "cell": {"a": 3.803, "b": 3.884, "c": 3.975}, "sites": [["Ti", "1a", 0, 0, 0], ["Cu", "1g", 0, 0.5, 0.5], ["Ga", "1f", 0.5, 0.5, 0], ["Al", "1d", 0.5, 0, 0.5]]}}, "values": {"formation_energy_eV_per_atom": -0.413, "energy_above_hull_meV_per_atom": 0, "cohesive_energy_eV_per_atom": 4.17, "band_gap_eV": 0.0, "states_at_fermi_level_per_eV_per_atom": 0.4, "unenhanced_sommerfeld_coefficient_mJ_per_K2_per_mol_of_atoms": 0.94, "density_g_per_cm3": 6.04, "volume_Å3_per_atom": 14.31, "magnetic_order": "none", "dimensions_of_bonding": 3, "is_polar": false, "nearest_neighbours_Å": {"Cu–Al": 2.69, "Ti–Ga": 2.69}, "neighbours": {"Ti": "4 Ga at 2.69 Å, 4 Al at 2.73 Å and 4 Cu at 2.76 Å [cuboctahedron]", "Cu": "4 Al at 2.69 Å, 4 Ga at 2.73 Å and 4 Ti at 2.76 Å [cuboctahedron]", "Ga": "4 Ti at 2.69 Å, 4 Cu at 2.73 Å and 4 Al at 2.76 Å [cuboctahedron]", "Al": "4 Cu at 2.69 Å, 4 Ti at 2.73 Å and 4 Ga at 2.76 Å [cuboctahedron]"}, "shortest_distances_of_other_pairs_Å": {"Ti–Ti": 3.77, "Cu–Cu": 3.77, "Ga–Ga": 3.77, "Al–Al": 3.77}, "lowest_mixture_of_other_formulas": [{"formula": "Ti2Ga3", "space_group": "P4/m", "share_of_atoms": 0.417, "formation_energy_eV_per_atom": -0.507, "structure_is_from": "the Materials Project"}, {"formula": "TiCu6Al6", "space_group": "Immm", "share_of_atoms": 0.361, "formation_energy_eV_per_atom": -0.312, "structure_is_by_analogy": true}, {"formula": "Cu2TiAl", "space_group": "Fm-3m", "share_of_atoms": 0.111, "formation_energy_eV_per_atom": -0.337, "structure_is_from": "the Materials Project"}, {"formula": "TiCuAl2", "space_group": "P4/mmm", "share_of_atoms": 0.111, "formation_energy_eV_per_atom": -0.41, "structure_is_from": "OQMD"}], "energy_above_that_mixture_meV_per_atom": -6}, "notes_on_the_results": {"notes": ["The formation energy is relative to ω-Ti (lower in r²SCAN than its usual form), fcc Cu, α-Ga and fcc Al.", "The relaxed crystal is itself among the listed phases, one from Alexandria.", "No lower state came from starting with parallel or opposed spins."]}, "run_times": {"relaxation_and_ground_state": ["The learned potential PET-MAD, first guess at the structure, which DFT may not use (4 atoms): 17 s on 4 vCPUs (Intel Xeon).", "r²SCAN single point, 13 runs: from 5 s (4 atoms, 588 k-points, light settings) to 14 s (8 atoms, 294 k-points, spin-polarised, light settings) on 4 vCPUs (AMD EPYC), summing to 2.0 min.", "r²SCAN relaxation (4 atoms, 672 k-points, 5 steps): 12 s on 4 vCPUs (AMD EPYC).", "r²SCAN relaxation (4 atoms, 3,718 k-points, 4 steps): 13 s on 16 vCPUs (AMD EPYC).", "r²SCAN single point with band energies (4 atoms, 700 k-points, bands at 559 k-points): 12 s on 4 vCPUs (AMD EPYC).", "Together these used 14 vCPU-minutes."]}}